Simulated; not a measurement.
{"formula": "CaAgBiF6", "space_group": "P4_2nm", "property": "orbital make-up of the electronic states", "method": {"name": "r²SCAN, with Löwdin's projections of the states", "program": "our DFT code", "known_error": "In our tests on 61 crystals, our DFT code and VASP agreed within 0.05 eV on a centre and 1 point on a share nine times in ten, but another choice of orbitals often changes a share by 10 to 60% of itself, and typically moves a centre by 0.1 eV, or by 0.3 for an early metal's d and 0.7 for a metal's p."}, "notes": ["Our DFT code projects the states on free atoms' orbitals, made orthogonal by Löwdin's method, and our own script averages over energy, so counts and shares are approximate.", "A shell's centre is the mean energy of the middle 80% of its filled states, over all its element's atoms, and its marks are the means around their 10% and 90% points. Its count includes its share of the bonds, so a formally empty shell has one too.", "What a shell has below the lowest energy that is counted, as in the 2s bands of N, O and F, is left out, so its count can be short.", "Energies are from the valence-band top, and states are counted down to −12 eV, or −17 for Bi 6s. A shell may have gaps between its marks, so its centre is a mean and needn't be a level. Weight in a distant band can pull a mark far out, and the centre too.", "The shares of the highest filled and the lowest empty state are means over any states that are degenerate with them. Those within 0.3 eV can differ, since a flatter band nearby can outweigh that state.", "The empty d shell of Ca is projected on for the shares, and not for the counts.", "The d shell of Ca is wide enough to take in part of the neighbours' states, so its weight in the filled states can be too high.", "These states are calculated without spin–orbit coupling, which would split Bi 6p.", "The remaining notes are on the crystal's structure and ground state.", "r²SCAN puts Cu's and Ag's filled d levels too high, so such a compound's gap is typically 1 to 2 eV too narrow, and can close.", "With spin–orbit coupling a gap in r²SCAN is usually too narrow, so it needn't be nearer the real one than the gap without."], "caution": "Some of these results are doubtful; see the notes after them.", "values": {"filled_shells": {"Ag 4d": {"electrons_per_atom": 10.0, "centre_eV": -0.79, "lower_mark_eV": -2.3, "upper_mark_eV": -0.1}, "Bi 6s": {"electrons_per_atom": 1.9, "centre_eV": -8.31, "lower_mark_eV": -10.1, "upper_mark_eV": -1.7}, "Bi 6p": {"electrons_per_atom": 0.9, "centre_eV": -5.24, "lower_mark_eV": -5.5, "upper_mark_eV": -4.3}, "F 2p": {"electrons_per_atom": 5.7, "centre_eV": -3.94, "lower_mark_eV": -5.2, "upper_mark_eV": -2.8}}, "shares_within_0.3_eV_of_the_valence_band_top_percent": {"Ag 4d": 79, "F 2p": 17, "Bi 6s": 1, "the rest": 2}, "shares_within_0.3_eV_of_the_conduction_band_bottom_percent": {"Bi 6p": 44, "F 2p": 12, "Ca 3d": 2, "Bi 6s": 1, "the rest": 41}, "shares_of_the_highest_filled_state_percent": {"Ag 4d": 78, "F 2p": 20, "Bi 6s": 1, "the rest": 1}, "shares_of_the_lowest_empty_state_percent": {"Bi 6p": 49, "F 2p": 13, "Ca 3d": 3, "the rest": 35}}, "structure": {"cell": {"a": 5.298, "c": 11.082}, "sites": [["Ag", "2a", 0, 0, 0], ["Ca", "2a", 0, 0, 0.3338], ["Bi", "2a", 0, 0, 0.6653], ["F", "4c", 0.1846, 0.1846, 0.4969], ["F", "4c", 0.1998, 0.1998, 0.1816], ["F", "4c", 0.1999, 0.1999, 0.8156]], "relaxed_in": "r²SCAN", "starting_structure": "a calculated one from the Alexandria database"}, "ground_state": {"method": "r²SCAN", "program": "our DFT code", "energy_above_hull_meV_per_atom": 88, "magnetic_order": "none"}, "notes_on_the_results": {"notes": ["The rest of the states lies in shells that aren't named, such as most elements' outer s, or in no orbital, as between the atoms. At the conduction-band bottom it is so large that the named shells are a poor description. Most metals' empty p shells aren't projected on, so their neighbours' counts and shares take in part of that weight."]}, "run_times": {"this_property": ["Our DFT code, r²SCAN single point with density of states, 2 runs (18 atoms, 75 k-points, 605-point k-mesh for the density of states): 27 to 34 s each on 16 vCPUs (AMD EPYC).", "Of these, the runs added for the analysis of the shells (methods run: r²SCAN) used 9.1 vCPU-minutes.", "Of these, the runs added for the analysis of the band edges (methods run: r²SCAN) used 7.2 vCPU-minutes.", "A calculation may also rest on runs that weren't added for it."]}}